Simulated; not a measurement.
{"formula": "KMnCl2F", "space_group": "P4/mmm", "property": "lattice thermal conductivity", "of": {"temperature_K": 300}, "method": {"name": "harmonic phonons by finite displacements in r²SCAN+U", "program": "Our DFT code for the forces and phonopy 4.13 for the interpolation, with our own scripts for the force constants and sums", "known_error": "In our tests of r²SCAN, 11 of 136 crystals with a measured structure had an imaginary mode, and in 7 crystals whose lowest mode was at 20i to 73i cm⁻¹, VASP's lay within 9 cm⁻¹ of it."}, "notes": ["The remaining notes are on the crystal's structure and ground state.", "In our tests on five chlorides and bromides, the gap in r²SCAN with a U was up to 1.5 eV too narrow. We have tested no fluoride, whose gap may be several eV too narrow.", "r²SCAN+U can choose the wrong magnetic order, or give one to a crystal that really has none."], "caution": "Some of these results are doubtful; see the notes after them.", "values": {"conductivity_W_per_m_K": null}, "structure": {"cell": {"a": 5.158, "c": 4.075}, "sites": [["K", "1a", 0, 0, 0], ["Mn", "1d", 0.5, 0.5, 0.5], ["Cl", "2e", 0, 0.5, 0.5], ["F", "1c", 0.5, 0.5, 0]], "relaxed_in": "r²SCAN+U (U = 1.7 eV on Mn)", "starting_structure": "a calculated one, made by putting other elements into a structure from the Materials Project or the Crystallography Open Database and relaxing it with the learned potential PET-OMat"}, "ground_state": {"method": "r²SCAN+U", "program": "our DFT code", "energy_above_hull_meV_per_atom": 11, "magnetic_order": "antiferromagnetic"}, "notes_on_the_results": {"notes": ["No conductivity was calculated, since the Boltzmann equation needs every phonon to be real.", "There are imaginary modes at 1 of the 7 wavevectors that were calculated. The lowest calculated mode is 36i cm⁻¹ at A. It has 37% of its kinetic energy on K, 36% on Cl and 27% on F. F moves furthest. So the crystal would distort at 0 K, unless zero-point motion prevents it. Heat can make such a structure stable, which harmonic phonons can't show."]}, "run_times": {"this_property": ["Our DFT code, r²SCAN+U single point, 11 runs (10 atoms, 4×4×4 k-mesh, spin-polarised): 13 to 28 s each on 4 vCPUs, summing to 4.1 min.", "Our DFT code, r²SCAN+U single point, 15 runs (20 atoms, 32 k-points, spin-polarised): 8 to 24 s each on 16 vCPUs, summing to 2.9 min.", "Our DFT code, PBEsol+U single point, 2 runs (10 atoms, spin-polarised): 9 s (75 k-points) and 9 s (192 k-points) on 4 vCPUs.", "Our DFT code, PBEsol+U relaxation (10 atoms, 75 k-points, spin-polarised, 5 steps): 8 s on 4 vCPUs (AMD EPYC).", "Our DFT code, PBEsol+U single point with band energies, 2 runs (10 atoms, 192 k-points, spin-polarised): 12 s (bands at 37 k-points) and 26 s (bands at 8 k-points) on 4 vCPUs.", "Our DFT code, PBEsol+U DFPT permittivity and Born charges with their ground state (10 atoms, 75 k-points, further k-points of its own for the field's response, spin-polarised): 9 s on 16 vCPUs (AMD EPYC).", "phonopy, phonon spectrum and thermal properties from given force constants (5 atoms): 3 s on 4 vCPUs (AMD EPYC).", "phonopy, phonon density of states from given force constants (5 atoms): 2 s on 4 vCPUs (AMD EPYC).", "Together these used 70 vCPU-minutes."]}}